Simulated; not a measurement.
{"material": "amorphous Al₇₉Si₁₆Ti₅ oxide", "family": "silicate glasses and oxynitrides", "design": {"base": "Al", "second": "Si", "second_percent": 16, "third": "Ti", "third_percent": 5, "fourth": null, "fourth_percent": 0, "nitrogen": 0}, "nominal_atomic_percent": {"Al": 30.33, "O": 61.61, "Si": 6.14, "Ti": 1.92}, "method": "The learned potential PET-MAD-S 1.6 cooled 6 melts of about 99 atoms (starting temperature 3000 to 3600 K) at 66 to 79 K/ps, with its pressure corrected to DFT's, to 45% of their starting temperature, and then to 300 K in a few ps. r²SCAN+rVV10 then relaxed each glass's atoms and volume at 0 K. Springs kept the hot anions from pairing. So fast a quench leaves more disorder than a real glass has, and the composition may really crystallise or unmix. VASP then calculated the cells in r²SCAN+rVV10 at one k-point, without spin. A cell counts as relaxed if no force is over 0.15 eV/Å. A learned potential proposes how the ions follow a strain or a field, and directions in which it slides are pinned. That can leave one cell's modulus a fifth too high. The moduli are Voigt's averages, an upper bound. Neighbours are counted within 1.32 times the cation's usual distance to its three nearest anions, and their means are over the cations. The mean bond length averages each kind of bond's median. The formation energy is from the elements' crystals and molecules, whose runs had their own cutoff and k-meshes, with no correction. The electrons' responses are plain r²SCAN's. The spectrum is of independent electrons on a finer mesh, with the empty bands raised by HSE06's shift. Tauc's line is fitted where α is 30,000 to 200,000 per cm, and no gap is given where it ends well below the cells' lowest transitions. The index is at 633 nm, from ε∞ in a finite field, with that spectrum's dispersion.", "check_against_measurements": {"summary": "Against measurements on dense films and bulk glasses of oxides and oxynitrides, this method's mean error, and its root-mean-square error in a change, were: density 1% low and 5% (45 cases); Young's modulus 18% low and 21% (29 cases); index 1% high and 3% (34 cases); dielectric constant κ 3% low and 37% (76 cases); Tauc gap 13% low and 23% (31 cases, and 1 with no value). Over amorphous materials of all sorts, they were 1% high and 2% for 50 bond lengths, and 1% high and 13% for 53 coordination numbers. No formation energy or thermal conductivity was compared.", "properties": {"density": {"bar": "met", "least_change_taken_as_resolved": "12%"}, "Young's modulus": {"bar": "missed, with an error in a change of 21% (23% among films), against a bar of 11% and 64% for predicting no change", "least_change_taken_as_resolved": "26%"}, "refractive index": {"bar": "missed, with an error in a change of 4.1% among films, against a bar of 3.5% and 19% for predicting no change", "least_change_taken_as_resolved": "7%"}, "dielectric constant κ": {"bar": "missed, with an error in a change of 37% (45% among films), against a bar of 15% and 90% for predicting no change", "least_change_taken_as_resolved": "45%"}, "Tauc gap": {"bar": "missed, with an error in a change of 23%, against a bar of 9% and 39% for predicting no change", "least_change_taken_as_resolved": "26%"}, "mean bond length": {"bar": "missed, with an error in a change of 2.7% among films, against a bar of 2% and 22% for predicting no change", "least_change_taken_as_resolved": "4%"}, "mean coordination number": {"bar": "missed, with an error in a change of 13% (15% among films), against a bar of 10% and 69% for predicting no change", "least_change_taken_as_resolved": "17%"}}}, "density_g_per_cm3": {"mean": 3.089, "standard_error": 0.036, "cells": 6}, "youngs_modulus_gpa": {"mean": 136.675, "standard_error": 4.208, "cells": 6}, "refractive_index": {"mean": 1.693, "standard_error": 0.006, "cells": 4}, "static_dielectric_constant": {"mean": 8.594, "standard_error": 0.319, "cells": 4}, "tauc_gap_ev": {"mean": 4.255, "standard_error": 0.268, "cells": 4}, "mean_coordination": {"mean": 4.539, "standard_error": 0.038, "cells": 6}, "mean_bond_length_angstrom": {"mean": 1.79, "standard_error": 0.004, "cells": 6}, "formation_energy_ev_per_atom": {"mean": -3.171, "standard_error": 0.004, "cells": 6}, "reuss_lower_bound_on_youngs_modulus_gpa": 126.331, "neighbours": {"Al": {"O": {"number": 4.589, "median_distance_angstrom": 1.809}}, "O": {"Al": {"number": 2.257, "median_distance_angstrom": 1.809}, "Si": {"number": 0.399, "median_distance_angstrom": 1.633}, "Ti": {"number": 0.172, "median_distance_angstrom": 1.903}}, "Si": {"O": {"number": 4.056, "median_distance_angstrom": 1.633}}, "Ti": {"O": {"number": 5.25, "median_distance_angstrom": 1.903}}}, "spectrum": {"note": "Near and below the gap it includes the defect states that so fast a quench leaves.", "photon_energy_ev": [3.3, 3.8, 4.3, 4.8, 5.3, 5.8, 6.3, 6.8, 7.3], "epsilon_2": [0.0, 0.0, 0.002, 0.026, 0.114, 0.31, 0.424, 0.565, 0.676]}, "notes_on_the_results": {"remarks": ["HSE06's highest filled and lowest empty levels at Γ, which may be a defect's, lie 4.95, 3.61, 5.28, 4.13 eV apart in the cells. It puts the six levels on each side of the gap 1.34 eV further apart, on average, than r²SCAN does.", "Tauc's line is fitted to the cells' mean r²SCAN spectrum of independent electrons, raised by that much, where α is 30,000 to 200,000 cm⁻¹. α first reaches 10,000 cm⁻¹ at 5.20 eV and 100,000 cm⁻¹ at 6.70 eV.", "The cells' own indices are 1.691, 1.682, 1.688, 1.711, and those cells' mean density is 3.119 g/cm³."]}, "run_times": ["melt and quench on the learned potential PET-MAD-S 1.6 (with VASP's single points, to correct its pressure), 6 runs (99 atoms): 2,745 to 4,813 s each on 4 vCPUs (Intel Xeon).", "r²SCAN+rVV10 relaxation in VASP, 6 runs (99 atoms): 193 to 397 s each on 16 vCPUs (AMD EPYC, Intel Xeon).", "r²SCAN response to a field in VASP, 4 runs (99 atoms): 474 to 1,323 s each on 16 vCPUs (AMD EPYC, Intel Xeon).", "r²SCAN+rVV10 force constants in VASP, 4 runs (99 atoms): 587 to 740 s each on 16 vCPUs (AMD EPYC, Intel Xeon).", "r²SCAN+rVV10 elastic constants in VASP, 6 runs (99 atoms): 577 to 1,701 s each on 16 vCPUs (AMD EPYC, Intel Xeon).", "HSE06 levels in VASP, 4 runs (99 atoms): 93 to 198 s each on 16 vCPUs (AMD EPYC, Intel Xeon).", "r²SCAN optical spectrum in VASP, 4 runs (99 atoms): 260 to 344 s each on 16 vCPUs (Intel Xeon)."]}